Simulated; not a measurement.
{"material": "Al0.75Sc0.25N with Ga on 16.7% of the cation sites, stress-free", "series": ["Wurtzites with 8 Ga on cation sites, in a cell of 48 formula units, stress-free: the host changes", "Al0.75Sc0.25N with 8 X on cation sites, in a cell of 48 formula units, stress-free: the element X changes", "Al0.75Sc0.25N with n Ga on cation sites, in a cell of 48 formula units, stress-free: the number n changes"], "method": "Plane-wave PAW DFT in our DFT code, with static nuclei, in a neutral periodic cell of 48 formula units, Al28Sc12Ga8N48. Structures were searched with the learned potential PET-MAD, which also proposed the steps, and relaxed on r²SCAN+rVV10's forces at the k-point (¼, ¼, ¼). Values in r²SCAN, PBEsol and LDA are each relaxed again in that functional, on its own lattice, and HSE06's are single points on the r²SCAN+rVV10 structures. Energies, gaps and charges are taken on four k-points that include Γ, after a search for lower electronic states, which also tries spin in the main method, and in the others if the gap is narrow. A gap is between the last filled and the first empty level there, a defect's included. The smooth cutoff is centred at 570 eV, or 510 eV in HSE06. The cell's size and c/a are free, and it keeps its hexagonal shape. The cations are in one fixed quasi-random arrangement. Coordinations are Hoppe's effective ones, with their weighted bond lengths. The dopants' and vacancies' sites aren't searched again in the reversed state, so it can differ in energy. Uniform reversal is a climbing elastic band on which the columns of atoms along c are held in step. The atoms are otherwise free. A barrier is its top over the starting state. That top wasn't tested for a second unstable direction, so a lower way may lie beside it. The polarisation is half the charge that a reversal moves along c, by Berry phases. Those phases, and the images' and the reversed state's energies, are at (¼, ¼, ¼). The steepest slope is the field along c at which the band's own path would run downhill throughout. Nothing is relaxed in a field, so it only estimates the intrinsic coercive field. Real films switch by nuclei and moving walls, at lower fields. The free path holds no atoms, and its barrier depends on the cell's size. It was searched with PET-MAD, on which its way between the saddles rests. The other methods have only the saddle that is highest in the main one.", "known_errors": ["The checks against measurements give mean differences, for r²SCAN+rVV10 unless another method is named. Our marks were set beforehand. A value's is in brackets, and changes between compositions or stresses have to be within 50% of their size, with 80% going the right way.", "The polarisation, against the remanent one of AlScN, AlBN, AlYN, AlGdN, GaScN and ZnMgO films: 7% off on 15 values (mark 10%); the changes are 37% off; 6 of 6 go the right way. This met our marks.", "The steepest slope of a uniform reversal's energy against its polarisation, in stress-free cells, against alloy films' coercive fields: 4.0 times as large on 9 values (mark 50%). This missed our marks. In clamped AlScN it's 6 times. Films switch by nuclei and moving walls.", "That slope's relative changes, against those of coercive fields: the changes are 39% off; 12 of 14 go the right way. This met our marks.", "Barriers have no measured values. Other dopants weren't checked, nor the effects of vacancies.", "VASP's r²SCAN+rVV10 differs by 1% on 6 barriers (of 228 meV per formula unit on average).", "In undoped crystals, on 24 barriers (of 409 meV per formula unit on average), the differences from the RPA are 3% for r²SCAN+rVV10, 4% for r²SCAN, 8% for PBEsol, 4% for LDA and 2% for HSE06.", "The free path is searched twice, the second time harder, and the lower sound one is kept. ", "Our DFT code warns that the Berry phases' mesh is coarse, but 2×2×4 k-points changed 7 polarisations by 0.2% at most.", "Another quasi-random arrangement of the dopants changed 12 uniform barriers by 4% on average, and 19 meV per formula unit at most."], "starting_state": {"r²SCAN+rVV10": {"a_A": 3.228, "c_A": 5.052, "c_over_a": 1.565, "mean_u": 0.3883, "least_and_most_buckling_of_a_column_A": [0.37, 0.65], "volume_per_cation_site_A3": 22.79, "by_element": {"Al": {"coordination": 4.0, "bond_A": 1.901, "bader_charge_e": 2.5}, "Ga": {"coordination": 4.0, "bond_A": 1.957, "bader_charge_e": 1.65}, "Sc": {"coordination": 4.0, "bond_A": 2.073, "bader_charge_e": 1.89}, "N": {"coordination": 3.8, "bond_A": 1.939, "bader_charge_e": -2.2}}}, "gap_eV": {"r²SCAN+rVV10": 3.93, "HSE06": 4.79}}, "uniform_reversal": {"by the layered hexagonal structure": {"motion": "Each buckled layer flattens, and buckles the other way.", "barrier_meV_per_formula_unit": {"r²SCAN+rVV10": 166.2, "r²SCAN": 177.1, "PBEsol": 131.9, "LDA": 127.4, "HSE06": 166.2}, "polarisation_uC_per_cm2": {"r²SCAN+rVV10": 119.1, "r²SCAN": 119.3, "PBEsol": 118.4, "LDA": 119.9}, "steepest_slope_as_a_field_there_and_back_MV_per_cm": {"r²SCAN+rVV10": [21.1, 20.6], "r²SCAN": [22.3, 21.7], "PBEsol": [17.2, 16.9], "LDA": [17.2, 16.8]}, "reversed_state's_energy_meV_per_formula_unit": {"r²SCAN+rVV10": 4.8, "r²SCAN": 4.7, "PBEsol": 4.0, "LDA": 4.3}, "r²SCAN+rVV10": {"anions'_mean_travel_against_the_cations_A": 1.13, "effective_charge_of_an_anion_over_that_travel_e": -3.0, "images": {"charge_switched_uC_per_cm2": [0.0, 7.4, 17.4, 32.3, 54.3, 86.2, 131.6, 161.0, 188.1, 207.5, 220.9, 230.9, 238.3], "energy_meV_per_formula_unit": [0.0, 9.8, 37.0, 81.2, 130.4, 161.9, 165.8, 158.5, 124.9, 79.8, 40.6, 14.2, 4.8], "largest_force_left_eV_per_A": 0.04}}, "top": {"r²SCAN+rVV10": {"a_A": 3.396, "c_A": 4.329, "c_over_a": 1.275, "mean_u": 0.5107, "least_and_most_buckling_of_a_column_A": [-0.05, -0.03], "volume_per_cation_site_A3": 21.62, "by_element": {"Al": {"coordination": 4.4, "bond_A": 1.964, "bader_charge_e": 2.51}, "Ga": {"coordination": 4.4, "bond_A": 1.997, "bader_charge_e": 1.71}, "Sc": {"coordination": 4.8, "bond_A": 2.107, "bader_charge_e": 1.88}, "N": {"coordination": 4.4, "bond_A": 2.0, "bader_charge_e": -2.22}}}, "gap_eV": {"r²SCAN+rVV10": 2.32, "HSE06": 3.18}}}}, "lowest_free_path_found": {"search": "PET-MAD relaxed 10 paths, towards 1 reversed state. The one that was kept, by its r²SCAN+rVV10 top, began as the route by the layered hexagonal structure, taken by single columns. It has 19 high summits in PET-MAD, of which r²SCAN+rVV10 refined 1.", "barrier_meV_per_formula_unit": {"r²SCAN+rVV10": 79.9, "r²SCAN": 76.3, "PBEsol": 76.8, "LDA": 79.8, "HSE06": 75.0}, "r²SCAN+rVV10": {"barrier_eV_per_cell": 3.84, "barrier_over_the_lowest_uniform_one": 0.48, "columns_at_the_top": {"under a fifth of the way": 15, "on their way": 1, "over four fifths of the way": 8}}, "top": {"r²SCAN+rVV10": {"a_A": 3.244, "c_A": 5.087, "c_over_a": 1.568, "mean_u": 0.4686, "least_and_most_buckling_of_a_column_A": [-0.65, 0.67], "volume_per_cation_site_A3": 23.18, "by_element": {"Al": {"coordination": 3.9, "bond_A": 1.894, "bader_charge_e": 2.5}, "Ga": {"coordination": 3.9, "bond_A": 1.949, "bader_charge_e": 1.66}, "Sc": {"coordination": 4.0, "bond_A": 2.081, "bader_charge_e": 1.9}, "N": {"coordination": 3.8, "bond_A": 1.934, "bader_charge_e": -2.21}}}, "gap_eV": {"r²SCAN+rVV10": 3.33, "HSE06": 4.14}}}, "changes": {"from": "AlN with Sc on 25% of the cation sites, stress-free", "the barrier to uniform reversal by the layered hexagonal structure, in meV per formula unit": {"r²SCAN+rVV10": 48.8, "r²SCAN": 50.3, "PBEsol": 46.5, "LDA": 47.6, "HSE06": 50.9, "methods_agree_on_the_sign": "yes"}, "the barrier on the lowest free path found, in meV per formula unit": {"r²SCAN+rVV10": 4.7, "r²SCAN": 3.1, "PBEsol": 5.4, "LDA": 6.4, "HSE06": 2.7, "methods_agree_on_the_sign": "yes"}, "the polarisation that reverses by the layered hexagonal structure, in μC/cm²": {"r²SCAN+rVV10": 2.2, "r²SCAN": 2.0, "PBEsol": 2.8, "LDA": 3.3, "methods_agree_on_the_sign": "yes"}}, "r²SCAN+rVV10_structure_at_the_top_by_the_layered_hexagonal_structure": {"cell_A": [[10.187, 0.0, 0.0], [0.0, 11.763, 0.0], [0.0, 0.0, 8.659]], "fractional_positions": {"Al": "0.9971 0.0048 0.9678; 0.1569 0.2527 0.9744; 0.9976 0.1636 0.2180; 0.1633 0.4144 0.2160; 0.9973 0.0021 0.4703; 0.9945 0.1663 0.7205; 0.9984 0.4990 0.9682; 0.1587 0.9214 0.2223; 0.9960 0.5006 0.4688; 0.1592 0.7532 0.4697; 0.9956 0.6670 0.7181; 0.1581 0.9185 0.7159; 0.3282 0.1706 0.2187; 0.4996 0.4129 0.2219; 0.5053 0.2482 0.4657; 0.3304 0.4968 0.9710; 0.5048 0.7473 0.9657; 0.5031 0.9188 0.2196; 0.5050 0.7523 0.4728; 0.5057 0.9166 0.7187; 0.8368 0.2486 0.9670; 0.6716 0.1628 0.2254; 0.8343 0.2472 0.4712; 0.6723 0.1630 0.7142; 0.8366 0.7509 0.9670; 0.8411 0.9191 0.2199; 0.6705 0.4983 0.4694; 0.8384 0.9177 0.7175", "Ga": "0.1566 0.2498 0.4644; 0.1566 0.4155 0.7209; 0.0009 0.6681 0.2186; 0.6722 0.9981 0.4679; 0.8379 0.4145 0.7166; 0.6712 0.5033 0.9700; 0.8378 0.7520 0.4692; 0.6762 0.6718 0.7164", "Sc": "0.1568 0.7518 0.9705; 0.3297 0.9981 0.9714; 0.5052 0.2497 0.9780; 0.3328 0.9974 0.4680; 0.3268 0.1717 0.7187; 0.5081 0.4163 0.7214; 0.3349 0.6677 0.2209; 0.3282 0.4928 0.4692; 0.3325 0.6709 0.7193; 0.6743 0.9964 0.9710; 0.8341 0.4118 0.2212; 0.6709 0.6695 0.2224", "N": "0.9994 0.0038 0.2263; 0.1589 0.2487 0.2170; 0.9952 0.1632 0.4760; 0.1494 0.4123 0.4660; 0.9983 0.0039 0.7233; 0.1477 0.2535 0.7335; 0.9957 0.1668 0.9742; 0.1617 0.4181 0.9823; 0.0079 0.5051 0.2248; 0.1593 0.7596 0.2307; 0.0010 0.6633 0.4816; 0.1520 0.9147 0.4736; 0.9984 0.5040 0.7239; 0.1525 0.7572 0.7195; 0.9868 0.6580 0.9663; 0.1517 0.9241 0.9765; 0.3323 0.0012 0.2246; 0.5025 0.2455 0.2311; 0.3321 0.1782 0.4669; 0.5112 0.4104 0.4714; 0.3314 0.9900 0.7224; 0.5129 0.2412 0.7209; 0.3207 0.1751 0.9811; 0.5007 0.4255 0.9815; 0.3320 0.4860 0.2210; 0.5021 0.7615 0.2286; 0.3322 0.6761 0.4747; 0.5104 0.9125 0.4762; 0.3237 0.4929 0.7302; 0.5115 0.7558 0.7219; 0.3419 0.6623 0.9740; 0.5016 0.9055 0.9742; 0.6704 0.9979 0.2263; 0.8351 0.2373 0.2298; 0.6693 0.1665 0.4719; 0.8350 0.4141 0.4753; 0.6721 0.9992 0.7218; 0.8325 0.2458 0.7200; 0.6815 0.1696 0.9790; 0.8380 0.4120 0.9714; 0.6570 0.4943 0.2328; 0.8451 0.7594 0.2200; 0.6681 0.6656 0.4760; 0.8394 0.9181 0.4749; 0.6803 0.5069 0.7184; 0.8395 0.7563 0.7273; 0.6709 0.6709 0.9723; 0.8485 0.9112 0.9743"}}, "run_times": ["one route's r²SCAN+rVV10 relaxations and elastic bands in our DFT code, with starts and steps from PET-MAD (96 atoms): 876 s on 8 vCPUs (Intel Xeon).", "a search for paths with PET-MAD, and its r²SCAN+rVV10 saddles in our DFT code, 2 runs (96 atoms): 3,637 to 5,663 s each on 16 vCPUs (AMD EPYC, AMD EPYC 9755).", "r²SCAN+rVV10 single points in our DFT code, with a search for lower electronic states and Bader charges (96 atoms): 679 s on 16 vCPUs (AMD EPYC 9755).", "the phases, bands and saddle relaxed again in r²SCAN, in our DFT code, with steps from PET-MAD (96 atoms): 776 s on 8 vCPUs (Intel Xeon).", "r²SCAN single points in our DFT code, with a search for lower electronic states (96 atoms): 127 s on 16 vCPUs (AMD EPYC).", "the phases, bands and saddle relaxed again in PBEsol, in our DFT code, with steps from PET-MAD (96 atoms): 520 s on 8 vCPUs (Intel Xeon).", "PBEsol single points in our DFT code, with a search for lower electronic states (96 atoms): 115 s on 16 vCPUs (Intel Xeon).", "the phases, bands and saddle relaxed again in LDA, in our DFT code, with steps from PET-MAD (96 atoms): 547 s on 8 vCPUs (Intel Xeon).", "LDA single points in our DFT code, with a search for lower electronic states (96 atoms): 52 s on 16 vCPUs (AMD EPYC).", "HSE06 single points in our DFT code, with a search for lower electronic states (96 atoms): 1,143 s on 16 vCPUs (AMD EPYC).", "r²SCAN+rVV10 single points in our DFT code, with a search for lower electronic states and Berry phases (96 atoms): 361 s on 16 vCPUs (Intel Xeon).", "r²SCAN single points in our DFT code, with a search for lower electronic states and Berry phases (96 atoms): 232 s on 16 vCPUs (AMD EPYC).", "PBEsol single points in our DFT code, with a search for lower electronic states and Berry phases (96 atoms): 56 s on 16 vCPUs (AMD EPYC).", "LDA single points in our DFT code, with a search for lower electronic states and Berry phases (96 atoms): 65 s on 16 vCPUs (Intel Xeon)."]}